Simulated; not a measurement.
{"formula": "Ba7Ag(BO3)6", "space_group": "P-1", "property": "relaxed structure and formation energy", "method": {"name": "r²SCAN", "program": "dft", "known_error": "On oxides and halides in our tests, it missed measured formation enthalpies by 0.07 eV per atom and volumes by 1% on average. Its competing phases and elements may have used one too. Put on one zero, their energies agreed within 0.13 meV per atom in nine of ten, but about one magnetic run in fifty ended in another state."}, "notes": ["A learned potential took the relaxation's first steps, and DFT finished it. No distortion of lower symmetry was looked for, except any that an order of spins or orbitals brings, so the crystal may be unstable against one.", "The hull is built from a list of measured and predicted phases of these elements, in the same method. Most of those were relaxed by a learned potential and then loosely by DFT, which in a few left the potential's cell as it was.", "In our tests the cohesive energies of 22 transition metals missed by 0.4 eV per atom on average, and a compound carries its elements' errors in proportion.", "A label such as Ba1 counts that element's sites, in the structure's order.", "r²SCAN can choose the wrong magnetic order, or give one to a crystal that really has none."], "caution": "Some of these results are doubtful; see the notes after them.", "values": {"formation_energy_eV_per_atom": -2.719, "energy_above_hull_meV_per_atom": 13, "cohesive_energy_eV_per_atom": 6.01, "band_gap_eV": 0.16, "gap_is_direct": false, "least_direct_gap_eV": 0.17, "density_g_per_cm3": 4.92, "volume_Å3_per_atom": 15.0, "magnetic_order": "ferromagnetic", "kind_of_order_is_decided_in_this_method": false, "net_moment_μB_per_formula_unit": 1.0, "dimensions_of_bonding": 3, "is_polar": false, "nearest_neighbours_Å": {"B–O": 1.36, "Ag–O": 2.08, "Ba–O": 2.64}, "neighbours": {"Ag": "6 O (4 at 2.08 and 2 at 2.53 Å) [AgO₆ octahedron, uneven bonds, angles 77 to 103°]", "Ba1": "6 O (2 at 2.64, 2 at 2.66 and 2 at 2.69 Å) [BaO₆ octahedron, angles 79 to 101°]", "Ba2 and Ba3": "9 O at 2.66 to 3.22 Å [more O from 3.82 Å]", "Ba4": "8 O at 2.66 to 3.06 Å [1 more O at 3.27 Å]", "B1, B2 and B3": "3 O at 1.36 to 1.42 Å", "O1": "1 B at 1.42 Å, 1 Ag at 2.08 Å (B–O–Ag 132°) and 3 Ba (1 at 2.78, 1 at 2.82 and 1 at 3.22 Å)", "O2, O7 and O8": "1 B at 1.37 Å and 4 Ba at 2.73 to 3.16 Å", "O3": "1 B at 1.38 Å, 1 Ag at 2.53 Å and 3 Ba (1 at 2.73, 1 at 2.74 and 1 at 3.07 Å)", "O4, O6 and O9": "1 B at 1.36 to 1.37 Å and 3 Ba at 2.64 to 2.70 Å", "O5": "1 B at 1.42 Å, 1 Ag at 2.08 Å (B–O–Ag 133°) and 2 Ba at 2.73 and 2.81 Å"}, "shortest_distances_of_other_pairs_Å": {"Ba–B": 3.13, "Ag–Ba": 3.61}, "lowest_mixture_of_other_formulas": [{"formula": "Ba3(BO3)2", "space_group": "C2/c", "share_of_atoms": 0.516, "formation_energy_eV_per_atom": -3.026, "structure_is_from": "our own calculations"}, {"formula": "Ba2Ag(BO3)2", "space_group": "C2/m", "share_of_atoms": 0.344, "formation_energy_eV_per_atom": -2.483, "structure_is_from": "OQMD"}, {"formula": "BaB2O4", "space_group": "P2_1/c", "share_of_atoms": 0.109, "formation_energy_eV_per_atom": -2.903, "structure_is_from": "our own calculations"}, {"formula": "O2", "space_group": "C2/m", "share_of_atoms": 0.031, "formation_energy_eV_per_atom": -0.028, "structure_is_from": "the Materials Project"}], "energy_above_that_mixture_meV_per_atom": 13}, "structure": {"cell": {"a": 8.102, "b": 8.13, "c": 8.47, "alpha": 106.38, "beta": 105.25, "gamma": 105.46}, "sites": [["Ag", "1a", 0, 0, 0], ["Ba", "1h", 0.5, 0.5, 0.5], ["Ba", "2i", 0.1569, 0.7754, 0.6682], ["Ba", "2i", 0.2338, 0.3409, 0.8431], ["Ba", "2i", 0.3282, 0.8418, 0.2296], ["B", "2i", 0.1198, 0.4371, 0.1904], ["B", "2i", 0.1933, 0.1127, 0.4607], ["B", "2i", 0.4373, 0.1906, 0.1085], ["O", "2i", 0.0147, 0.7389, 0.9265], ["O", "2i", 0.0562, 0.5484, 0.2925], ["O", "2i", 0.0694, 0.9767, 0.3009], ["O", "2i", 0.1942, 0.2885, 0.5082], ["O", "2i", 0.258, 0.0793, 0.9816], ["O", "2i", 0.2933, 0.4922, 0.19], ["O", "2i", 0.3107, 0.0626, 0.5702], ["O", "2i", 0.4476, 0.7167, 0.9565], ["O", "2i", 0.4905, 0.1916, 0.275]], "relaxed_in": "r²SCAN", "before_relaxation": {"source": "a guess, made by putting other elements into another crystal's structure, and relaxing or resizing it with learned potentials", "space_group": "R-3", "cell": {"a": 13.119, "c": 9.649}, "sites": [["Ag", "3a", 0, 0, 0], ["Ba", "3b", 0, 0, 0.5], ["Ba", "18f", 0.0406, 0.4678, 0.8021], ["B", "18f", 0.0573, 0.1943, 0.7503], ["O", "18f", 0.0057, 0.2546, 0.6972], ["O", "18f", 0.034, 0.1617, 0.8897], ["O", "18f", 0.0403, 0.8677, 0.6752]]}}, "notes_on_the_results": {"notes": ["The crystal's relaxation began in space group R-3 with 32 atoms in the primitive cell, and didn't keep that symmetry.", "Through its 6 O, Ag shares faces with 4 Ba, edges with 2 Ba, and corners with 6 B. Through its 6 to 9 O, each Ba shares faces with 0 to 1 Ag and 0 to 2 Ba, edges with 0 to 1 Ag, 0 to 6 Ba and 0 to 3 B, and corners with 5 to 12 Ba and 3 to 6 B. Through their 3 O, B1 and B2 each share edges with 3 Ba, and corners with 1 Ag and 4 Ba. Through its 3 O, B3 shares edges with 2 Ba, and corners with 1 Ag and 5 Ba.", "The formation energy is relative to fcc Ag, bcc Ba, α-rhombohedral B and O₂ molecules.", "No other structure of this formula was found to lie lower.", "The magnetic order is undecided, since the lowest states are too close to rank with confidence.", "The starting structure's symmetry leaves electrons in a partly filled degenerate level, so strains that split it were tried too, and led to this state.", "The band gap is indirect, from the zone-boundary point k = (0.5, −0.5, 0.5) to a point near k = (0.12, 0.28, −0.16). Both edges of the gap belong to the minority spin. The least direct gap within one spin lies at a point near k = (0.24, 0.25, −0.28). Here k is in the reciprocal axes of the conventional cell.", "In r²SCAN, a gap as narrow as this crystal's is often half the real one, or less."]}, "run_times": {"relaxation_and_ground_state": ["The learned potential PET-MAD, first guess at the structure, which DFT may not use (32 atoms): 27 s on 4 vCPUs (AMD EPYC).", "r²SCAN single point, 19 runs: from 10 s (32 atoms, 4×4×4 k-mesh, light settings) to 80 s (64 atoms, 60 k-points, spin-polarised) on 16 vCPUs (AMD EPYC), summing to 12 min.", "r²SCAN relaxation, 3 runs (32 atoms, spin-polarised): from 33 s (100 k-points, 7 steps) to 2.8 min (96 k-points, 12 steps) on 16 vCPUs (AMD EPYC), summing to 5.8 min.", "r²SCAN single point with band energies, 3 runs (32 atoms, 96 k-points, spin-polarised): from 90 s (bands at 45 k-points) to 2.8 min (bands at 199 k-points) on 16 vCPUs (AMD EPYC), summing to 6.5 min.", "Together these used 6.4 vCPU-hours."]}}